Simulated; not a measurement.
{"formula": "Sr2Mg4Au3Zn", "space_group": "P-4m2", "property": "optical response and colour of a metal", "method": {"name": "r²SCAN", "program": "dft", "known_error": "In our tests on 21 metals, its reflectance near 633 nm missed the measured one by 4 percentage points in the median, but by 19 to 28 in copper, TiN and AuAl₂, and in an earlier test by 38 in VN."}, "notes": ["The spectrum is that of independent particles, without local fields or spin–orbit coupling. The free electrons' damping isn't calculated, but taken as 0.1 eV. The transitions between bands are smeared by 0.1 eV, and their lifetimes, which would smooth peaks and dips, are left out.", "A reflectance is a flat surface's at normal incidence, and the colour is that of its mirror reflection in daylight. They and ε are means over polarisations. The film is free-standing and has that mean ε, and the sunlight is AM1.5G. The sphere is far smaller than the wavelength, and a value for a range is a mean over photon energy. The dip is the lowest clear local minimum from 390 to 750 nm, and its place is only rough.", "r²SCAN puts the filled d bands of Au too high, so any transitions from them begin too low, in a true metal by some tenths of an eV.", "The lowest plasmon is taken as the first energy at which ε₁ rises through zero with an ε₂ under 2, or under 5 if that zero is sharp. The strongest peak of energy loss can lie far higher. Over 8 eV ε₁ often grazes zero, so the plasmon can be many eV wide, and another zero could have counted. Its energy hasn't been tested against measurement."], "structure": {"cell": {"a": 4.697, "c": 10.844}, "sites": [["Sr", "2g", 0, 0.5, 0.2623], ["Mg", "1a", 0, 0, 0], ["Mg", "1b", 0.5, 0.5, 0], ["Mg", "2g", 0, 0.5, 0.6206], ["Au", "1c", 0.5, 0.5, 0.5], ["Au", "2g", 0, 0.5, 0.8671], ["Zn", "1d", 0, 0, 0.5]], "relaxed_in": "r²SCAN", "starting_structure": "a calculated one from the Alexandria database"}, "values": {"unscreened_plasma_energy_of_free_electrons_eV": 4.75, "least_unscreened_plasma_energy_over_polarisations_eV": 3.68, "polarisation_of_plasmon_and_onset": "across c", "lowest_plasmon_eV": 8.29, "interband_onset_eV": null, "reflectance_percent": {"450 nm": 77, "550 nm": 77, "633 nm": 76, "650 nm": 74}, "permittivity_at_633_nm": {"ε1": -16, "ε2": 13}, "dip_in_reflectance": {"wavelength_nm": 670, "reflectance_percent": 73}, "interband_ε2": {"0.5 eV": 89, "0.75 eV": 63, "1 eV": 42, "1.25 eV": 27, "1.5 eV": 16, "2 eV": 11, "3 eV": 2.7, "5 eV": 4.4}, "plasmonic_quality_−ε1/ε2_at_633_nm": 1.2, "colour_CIELAB": {"L*": 90, "a*": -1, "b*": 1, "C*": 1}, "sunlight_absorbed_by_an_opaque_piece_percent": 22, "daylight_through_a_10_nm_film_percent": 36, "width_of_hyperbolic_range_eV": 0.0, "absorption_of_a_small_sphere_in_water_um2_per_um3": {"400 to 700 nm": 27, "700 to 1350 nm": 3.2}, "mean_interband_ε2_from_800_to_2500_nm": 44}, "ground_state": {"method": "r²SCAN", "program": "dft", "energy_above_hull_meV_per_atom": 67, "magnetic_order": "none"}, "notes_on_the_results": {"notes": ["The free electrons' plasma energy is 4.75 eV (5.2 across c and 3.7 along c). The plasmon is given for light polarised across c, where the crystal conducts best. That polarisation's ε₁ first rises through zero at 4.22 eV, but with an ε₂ of 2.4 that is too damped to count as a plasmon. With such a loss a zero counts only if its width is under a fifth of its energy, and this one's width is 1.53 eV. The lowest zero that is sharp, or has little loss, is the plasmon at 8.29 eV.", "Up to 8 eV, the mean ε₂ of the transitions between bands has a local peak of 4.5 at 5.2 eV. For light polarised across c, the ε₂ of the transitions between bands is already over 1 at 0.3 eV, the lowest energy that is looked at, so no onset is given. A clear window, in which it stays under 1 just above the plasmon, is looked for only where the plasmon lies under 5 eV.", "At 633 nm, depending on the polarisation, it reflects 78% across c and 71% along c, a contrast of 6 points by the unrounded values.", "Between 0.5 and 5 eV, a small sphere of it in water absorbs with its most prominent peak at 3.50 eV, where its cross-section for each volume is 171 μm² per μm³ and ε is −3.4 + 1.7i for the polarisation that absorbs most. The sphere's plasmon needs ε₁ near −3.5 and a small ε₂.", "From 4.23 eV to 5.03 eV, ε₁ is negative for one polarisation and positive for another. But to count as hyperbolic it has to be larger in size than ε₂ in both, and no such range is 0.05 eV wide. Within that stretch it comes nearest at 4.52 eV, where ε is 0.50 + 3.2i across c and −0.78 + 3.2i along c."]}, "run_times": {"this_property": ["r²SCAN single point with independent-particle optics (10 atoms, 256 k-points, 128-point k-mesh for the optics, 146 bands, k·p interpolation between the k-points): 1.9 min on 4 vCPUs (AMD EPYC)."]}}